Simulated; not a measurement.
{"formula": "Rb2NpSbTe4", "space_group": "P2/m", "property": "orbital make-up of the electronic states", "method": {"name": "r²SCAN+rVV10, with Löwdin's projections of the states", "program": "our DFT code", "known_error": "In our tests on 61 crystals, our DFT code and VASP agreed within 0.05 eV on a centre and 1 point on a share nine times in ten, but another choice of orbitals often changes a share by 10 to 60% of itself, and typically moves a centre by 0.1 eV, or by 0.3 for an early metal's d and 0.7 for a metal's p."}, "notes": ["Our DFT code projects the states on free atoms' orbitals, made orthogonal by Löwdin's method, and our own script averages over energy, so counts and shares are approximate.", "A shell's centre is the mean energy of the middle 80% of its filled states, over all its element's atoms, and its marks are the means around their 10% and 90% points. Its count includes its share of the bonds, so a formally empty shell has one too.", "Energies are from the valence-band top, and states are counted down to −12 eV, or −17 for Rb 4p, Np 6d, Sb 5s, Sb 5p, Te 5s and Te 5p. A shell may have gaps between its marks, so its centre is a mean and needn't be a level. Weight in a distant band can pull a mark far out, and the centre too.", "In reality the 5f states of Np are much changed by spin–orbit coupling and by correlation, which are left out, so their figures are only a rough guide.", "The shares of the highest filled and the lowest empty state are means over any states that are degenerate with them. Those within 0.3 eV can differ, since a flatter band nearby can outweigh that state.", "The rest of the states lies in shells that aren't named, such as most elements' outer s, or in no orbital, as between the atoms. Most metals' empty p shells aren't projected on, so their neighbours' counts and shares take in part of that weight.", "The d shell of Np is wide enough to take in part of the neighbours' states, so its weight in the filled states can be too high.", "These states are calculated without spin–orbit coupling, which would split Rb 4p, Sb 5p and Te 5p.", "The remaining notes are on the crystal's structure and ground state.", "A partly filled 5f shell has several states in r²SCAN, and a calculation can end in one that is up to 0.1 eV per atom above the lowest, with another gap and another ranking of the magnetic orders.", "The ground state's moments on neptunium are the spins alone, without the orbital moments that spin–orbit coupling brings. The real moments on neptunium, and their order, may be quite different, or they may vanish.", "With moments on an open 5f shell, the gap in r²SCAN+rVV10 was typically one to two thirds of HSE06's in our tests, both without spin–orbit coupling, which may narrow them.", "With spin–orbit coupling a gap in r²SCAN+rVV10 is usually too narrow, so it needn't be nearer the real one than the gap without.", "r²SCAN+rVV10 can choose the wrong magnetic order, or give one to a crystal that really has none."], "structure": {"cell": {"a": 7.909, "b": 4.545, "c": 8.836, "beta": 107.16}, "sites": [["Rb", "1a", 0, 0, 0], ["Rb", "1e", 0.5, 0.5, 0], ["Np", "1f", 0, 0.5, 0.5], ["Sb", "1g", 0.5, 0, 0.5], ["Te", "2m", 0.2404, 0, 0.7053], ["Te", "2n", 0.2712, 0.5, 0.2987]], "relaxed_in": "r²SCAN+rVV10", "starting_structure": "a calculated one from the Alexandria database"}, "values": {"filled_shells": {"Rb 4p": {"electrons_per_atom": 6.0, "centre_eV": -11.54, "lower_mark_eV": -11.8, "upper_mark_eV": -11.0}, "Np 6d": {"electrons_per_atom": 1.9, "centre_eV": null, "lower_mark_eV": null, "upper_mark_eV": -1.2}, "Np 5f": {"electrons_per_atom": 4.2, "centre_eV": -0.36, "lower_mark_eV": -1.4, "upper_mark_eV": -0.1}, "Sb 5s": {"electrons_per_atom": 2.0, "centre_eV": -8.62, "lower_mark_eV": -11.7, "upper_mark_eV": -1.7}, "Sb 5p": {"electrons_per_atom": 2.6, "centre_eV": null, "lower_mark_eV": null, "upper_mark_eV": -2.4}, "Te 5s": {"electrons_per_atom": 1.8, "centre_eV": -10.51, "lower_mark_eV": -11.7, "upper_mark_eV": -8.7}, "Te 5p": {"electrons_per_atom": 4.7, "centre_eV": -1.95, "lower_mark_eV": -3.6, "upper_mark_eV": -0.9}}, "shares_within_0.3_eV_of_the_valence_band_top_percent": {"Np 5f": 80, "Te 5p": 17, "Sb 5p": 1, "Np 6d": 1, "Sb 5s": 1, "the rest": 1}, "shares_within_0.3_eV_of_the_conduction_band_bottom_percent": {"Sb 5p": 50, "Te 5p": 20, "Te 5s": 9, "Np 5f": 5, "Np 6d": 3, "the rest": 13}, "shares_of_the_highest_filled_state_percent": {"Np 5f": 73, "Te 5p": 25, "the rest": 1}, "shares_of_the_lowest_empty_state_percent": {"Sb 5p": 56, "Te 5s": 11, "Te 5p": 10, "Np 6d": 5, "the rest": 18}}, "ground_state": {"method": "r²SCAN+rVV10", "program": "our DFT code", "energy_above_hull_meV_per_atom": 10, "magnetic_order": "antiferromagnetic"}, "notes_on_the_results": {"notes": ["Part of Np 6d lies far down, among the s bands, which pull its lower mark down to −10.5 eV, and can pull its centre too, which comes out at −3.07 eV, so neither is given as a value.", "Part of Sb 5p lies far down, among the s bands, which pull its lower mark down to −8.5 eV, and can pull its centre too, which comes out at −3.72 eV, so neither is given as a value.", "The highest energy at which Rb 4p holds most of the states is −11.12 eV, with no empty range between that and the next filled states."]}, "run_times": {"this_property": ["Our DFT code, r²SCAN+rVV10 single point with density of states (16 atoms, 36 k-points, 392-point k-mesh for the density of states, spin-polarised): 3.7 min on 16 vCPUs (Intel Xeon)."]}}